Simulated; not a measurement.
{"formula": "AgTaP2O6(P2O7)", "space_group": "P2_12_12_1", "property": "orbital make-up of the electronic states", "method": {"name": "r²SCAN, with Löwdin's projections of the states", "program": "our DFT code", "known_error": "In our tests on 61 crystals, our DFT code and VASP agreed within 0.05 eV on a centre and 1 point on a share nine times in ten, but another choice of orbitals often changes a share by 10 to 60% of itself, and typically moves a centre by 0.1 eV, or by 0.3 for an early metal's d and 0.7 for a metal's p."}, "notes": ["Our DFT code projects the states on free atoms' orbitals, made orthogonal by Löwdin's method, and our own script averages over energy, so counts and shares are approximate.", "A shell's centre is the mean energy of the middle 80% of its filled states, over all its element's atoms, and its marks are the means around their 10% and 90% points. Its count includes its share of the bonds, so a formally empty shell has one too.", "Energies are from the valence-band top, and states are counted down to −12 eV. A shell may have gaps between its marks, so its centre is a mean and needn't be a level. Weight in a distant band can pull a mark far out, and the centre too.", "The shares of the highest filled and the lowest empty state are means over any states that are degenerate with them. Those within 0.3 eV can differ, since a flatter band nearby can outweigh that state.", "The rest of the states lies in shells that aren't named, such as most elements' outer s, or in no orbital, as between the atoms. Most metals' empty p shells aren't projected on, so their neighbours' counts and shares take in part of that weight.", "These states are calculated without spin–orbit coupling, which would split Ta 5d.", "The remaining notes are on the crystal's structure and ground state.", "r²SCAN puts Cu's and Ag's filled d levels too high, so such a compound's gap is typically 0.8 to 1.5 eV too narrow, and can close.", "With spin–orbit coupling a gap in r²SCAN is usually too narrow, so it needn't be nearer the real one than the gap without."], "caution": "Some of these results are doubtful; see the notes after them.", "values": {"filled_shells": {"Ag 4d": {"electrons_per_atom": 9.9, "centre_eV": -0.54, "lower_mark_eV": -2.1, "upper_mark_eV": -0.1}, "Ta 5d": {"electrons_per_atom": 2.3, "centre_eV": -6.75, "lower_mark_eV": -9.8, "upper_mark_eV": -4.0}, "P 3p": {"electrons_per_atom": 1.0, "centre_eV": -7.0, "lower_mark_eV": -10.1, "upper_mark_eV": -3.2}, "O 2p": {"electrons_per_atom": 4.8, "centre_eV": -4.77, "lower_mark_eV": -8.5, "upper_mark_eV": -2.4}}, "shares_within_0.3_eV_of_the_valence_band_top_percent": {"Ag 4d": 83, "O 2p": 13, "P 3p": 1, "the rest": 3}, "shares_within_0.3_eV_of_the_conduction_band_bottom_percent": {"Ta 5d": 70, "O 2p": 18, "P 3p": 5, "the rest": 7}, "shares_of_the_highest_filled_state_percent": {"Ag 4d": 79, "O 2p": 18, "P 3p": 1, "the rest": 2}, "shares_of_the_lowest_empty_state_percent": {"Ta 5d": 69, "O 2p": 16, "P 3p": 8, "the rest": 7}}, "structure": {"cell": {"a": 7.098, "b": 8.304, "c": 17.458}, "sites": [["Ag", "4a", 0.2084, 0.2131, 0.4794], ["Ta", "4a", 0.2293, 0.777, 0.7144], ["P", "4a", 0.0651, 0.808, 0.4249], ["P", "4a", 0.0866, 0.3975, 0.9246], ["P", "4a", 0.0993, 0.4002, 0.6611], ["P", "4a", 0.0995, 0.8465, 0.1711], ["O", "4a", 0.0066, 0.2805, 0.9893], ["O", "4a", 0.0147, 0.8413, 0.6476], ["O", "4a", 0.0733, 0.5694, 0.9426], ["O", "4a", 0.0766, 0.3008, 0.2818], ["O", "4a", 0.0708, 0.8527, 0.0878], ["O", "4a", 0.0825, 0.8274, 0.8043], ["O", "4a", 0.1063, 0.2673, 0.1239], ["O", "4a", 0.1073, 0.4109, 0.5775], ["O", "4a", 0.1301, 0.5595, 0.7053], ["O", "4a", 0.1593, 0.9622, 0.4118], ["O", "4a", 0.1749, 0.0024, 0.2085], ["O", "4a", 0.1995, 0.6556, 0.4149], ["O", "4a", 0.2426, 0.7118, 0.1989]], "relaxed_in": "r²SCAN", "starting_structure": "a measured one from the Crystallography Open Database"}, "ground_state": {"method": "r²SCAN", "program": "our DFT code", "energy_above_hull_meV_per_atom": 0, "magnetic_order": "none"}, "notes_on_the_results": {"notes": ["What a shell has below the lowest energy that is counted, as in the 2s bands of N, O and F, is left out, so its count can be short. That limit may run through a band here, so the marks and centres of P 3p may depend on it.", "The remaining notes are on the crystal's structure and ground state.", "The ground state's band edges weren't searched for again with spin–orbit coupling, so its gap with that may be too wide."]}, "run_times": {"this_property": ["Our DFT code, r²SCAN single point with density of states (76 atoms, 36 k-points, 224-point k-mesh for the density of states): 13 min on 16 vCPUs (AMD EPYC)."]}}